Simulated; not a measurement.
{"formula": "SiC", "space_group": "R3m", "property": "spin–orbit splittings at the band edges", "method": {"name": "r²SCAN with spin–orbit coupling", "program": "our DFT code", "known_error": "In our tests on 11 semiconductors with no atom heavier than tellurium, r²SCAN's split-off energies were typically 5% under the measured ones (in Carrier and Wei, arXiv:cond-mat/0403409), while its gaps are usually too narrow, and its spin splittings have had only one test against measurement (Sakano et al., arXiv:1205.3005)."}, "notes": ["The bands, and so the gap, were made self-consistent with spin–orbit coupling, with no atom moved.", "Coordinates of k are in the reciprocal axes of the conventional cell.", "The remaining notes are on the crystal's structure and ground state.", "The gap in r²SCAN is typically 20 to 30% too narrow, by our tests."], "caution": "The crystal's structure or ground state is in some doubt; see the notes after the results.", "values": {"r²SCAN_gap_without_the_coupling_eV": 2.39, "r²SCAN_gap_with_the_coupling_eV": 2.38, "valence_top_at": "Γ", "conduction_bottom_at": "zone-boundary point k = (0, 0.5, 1)", "valence_spin_splitting_meV": 0, "valence_spin_splitting_coefficient_α_eV_Å": "under 0.05", "conduction_spin_splitting_meV": 0, "conduction_spin_splitting_coefficient_α_eV_Å": "under 0.05"}, "measured": ["Measured on SiC (phase not stated): band gap 2.86 eV (298 K, one of two polymorphs).", "Measured on SiC (4H, P63mc): band gap 3.26 eV (below 5 K).", "Measured on SiC (4H, P63mc): band gap 3.26 eV (indirect)."], "structure": {"cell": {"a": 3.078, "c": 68.004}, "sites": [["Si", "3a", 0, 0, 0], ["Si", "3a", 0, 0, 0.0741], ["Si", "3a", 0, 0, 0.1482], ["Si", "3a", 0, 0, 0.2223], ["Si", "3a", 0, 0, 0.2963], ["Si", "3a", 0, 0, 0.4445], ["Si", "3a", 0, 0, 0.5926], ["Si", "3a", 0, 0, 0.7037], ["Si", "3a", 0, 0, 0.8519], ["C", "3a", 0, 0, 0.0278], ["C", "3a", 0, 0, 0.1019], ["C", "3a", 0, 0, 0.1759], ["C", "3a", 0, 0, 0.25], ["C", "3a", 0, 0, 0.3241], ["C", "3a", 0, 0, 0.4723], ["C", "3a", 0, 0, 0.6205], ["C", "3a", 0, 0, 0.7316], ["C", "3a", 0, 0, 0.8797]], "relaxed_in": "r²SCAN", "starting_structure": "a measured one from the Crystallography Open Database"}, "ground_state": {"method": "r²SCAN", "program": "our DFT code", "energy_above_hull_meV_per_atom": 0, "magnetic_order": "none"}, "notes_on_the_results": {"notes": ["Without the coupling, neither edge is a threefold level that lies clear of the other bands, so no split-off energy is given.", "Spins at the valence edge: the band's two branches lie within 1 meV of each other. Near Γ they have no splitting that is linear in k, or one with a coefficient under 0.05 eV Å.", "Spins at the conduction edge: the band's two branches lie within 1 meV of each other. Near the zone-boundary point k = (0, 0.5, 1) they have no splitting that is linear in k, or one with a coefficient under 0.05 eV Å.", "The remaining notes are on the crystal's structure and ground state.", "Another structure of this formula is level with the crystal within the error of its estimate. The estimate rests on a stored DFT result in VASP's r²SCAN, shifted by a fit to the scale of our DFT code's r²SCAN. Only the shift depends on a structure that a learned potential relaxed."]}, "run_times": {"this_property": ["Our DFT code, r²SCAN+SOC single point with band energies (18 atoms, 64 k-points, with a search for the band edges over many further k-points): 27 s on 16 vCPUs (AMD EPYC)."]}}